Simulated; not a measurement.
{"step": "Hf(NH2)Br* + H* → Hf(NH2)* + HBr*", "face": "HfN(100)", "about": "Part of a network of reactions for the thermal atomic layer deposition of HfN on itself. The slab was cut from the crystal at rev-vdW-DF2's lattice (a = 4.529 Å), and is 6.9 Å thick, with its lowest 50% of atoms held and Hf and N outermost. In rev-vdW-DF2 it had the lowest surface energy of 6 endings with the film's own formula, of 6 low-index faces that aren't polar, each in its smallest cell. In rev-vdW-DF2's tests of this slab with Cl, CO and an adatom, a finer k-mesh than the energies' moved an energy of adsorption by up to 0.02 eV (1.1%), a wider cell (where the site was the same) by 0.01 eV (0.6%), and more held layers by 0.07 eV (3.0%), where the percentages are of those energies' mean size. Its low work function can bring the program's warning of density in the vacuum, but 7.5 Å more vacuum moved the energies of NH₃, NH₂ and Br by at most 0.001 eV (0.1% of their binding). Vibrations are taken on a rigid slab, so by the reduced mass the stretch of a bond to one of its N, other than H's, can be a quarter or more too low.", "method": "Plane-wave PAW DFT in our DFT code. rev-vdW-DF2 made the structures and vibrations, from starts that learned potentials proposed, and r²SCAN+rVV10, optB88-vdW and RPBE are single points on those structures. optB88-vdW is close kin to rev-vdW-DF2, so their agreement shows little, and RPBE has no dispersion, so it binds large fragments too weakly. A star marks what is adsorbed. Each fragment is alone in its cell on a clean face, where a film that grows is crowded and rough. Energies are electronic, with no zero-point energy unless they say so. The slab is Hf40N40, with its lowest 40 atoms held, in a cell of 1.03 nm² by 25 Å, with a dipole correction. Its k-mesh is 2×2 shifted for structures and 3×3 for energies, which are extrapolated from a Gaussian smearing of 0.2 eV. Each energy had a search for lower electronic states. rev-vdW-DF2's also tested for a magnet, and the other methods have spin only where it found one. Wavenumbers are with the slab held still, so by the reduced mass the stretch of a bond to one of its atoms is too low, by up to about half where that atom is much the lighter. Reactants and products are each at their lowest found, and apart, from runs that aren't among those timed here. Atoms count as bonded within 1.22 times the sum of their covalent radii plus 0.1 Å, and hollows of different stacking aren't told apart.", "search": "The learned potential PET-MAD began 36 scans and 80 guesses with the bonds half made, and refined the lowest, which it also tried at 24 other places. Another learned potential climbed from 32 copies of the lowest tops. DFT tried 2 of the lowest paths, and a lower one may exist. Moves between sites and conformers are taken to be faster than the step. One calculator jumped between all these structures, which is the likely cause of any warning on its trajectory's energy.", "known_errors": ["Against 15 barriers of small molecules on Ru, Rh, Ir and NiAl, derived from measurements (three are those of functionals that match molecular beams, one of them RPBE), the mean absolute error was 0.41 eV (46% of the mean size) in rev-vdW-DF2, 0.50 (55%) in r²SCAN+rVV10, 0.35 (39%) in optB88-vdW and 0.16 (18%) in RPBE. On average rev-vdW-DF2 put the 7 from the gas 0.56 eV (77%) too low, the 5 splittings on the surface 0.29 eV (31%) too low and the 3 recombinations 0.28 eV (22%) too high. In rev-vdW-DF2, 29 differences between them of over 0.2 eV (0.87 on average) were 58% off, and 86% had the right sign. So rev-vdW-DF2 missed our pass mark (0.2 eV and 25%, with differences under 50% off and 85% right in sign). RPBE met it. Trends between faces are barely tested. No measured case had a halogen, a precursor or a large ligand, or was on Mo or a silicide.", "In all 26 whole reactions that were checked against tabulated enthalpies (of metal halides, carbonyls and RuO₄), all four methods put the way from the gaseous precursor to the film too far uphill, by a mean 1.6 to 1.9 eV a molecule (47% to 57% of the mean size). Their spread doesn't show this error, and how it's shared among the steps is unknown.", "A random 162 steps were searched again on PET-MAD alone, about three times as hard and from another seed. In rev-vdW-DF2 its top was over 0.1 eV lower (about 14% of a typical barrier) in 24, and that much higher in 11. Only 10 of the lower ones were converged saddles that lead to the products, and those were at most 0.5 eV lower.", "As a test of the program alone, VASP made r²SCAN+rVV10 single points on the same structures for 1099 steps of smaller fragments without spin. Its barriers differed from our DFT code's by a mean 0.004 eV (0.6% of their mean size), and by at most 0.03."], "outcome": "On the lowest proposed path DFT couldn't converge this step's saddle, so the barrier is only an estimate, which may be too high or too low. The top is no stationary point: DFT relaxed it with its reacting coordinates held where PET-MAD's path was highest, and with springs on any other bond within the adsorbate that was about to part. ", "in_rev-vdW-DF2": {"apart": {"Hf(NH2)Br*": "Hf to 4 Hf and 1 N; Br to 1 Hf; N to 1 Hf", "H*": "H to 1 Hf", "Hf(NH2)*": "Hf to 4 Hf and 1 N; N to 1 Hf"}, "at_the_top": {"bonds_to_the_slab_Å": {"Hf1–N(s)": [2.08], "Hf1–Hf(s)": [3.08, 3.1, 3.11, 3.12], "Br2–Hf(s)": [2.98], "N3–Hf(s)": [2.31]}, "own_bonds_Å": {"Hf1–N3": 2.14, "N3–H4": 1.03, "N3–H5": 1.03, "Br2–H6": 1.45}, "bader_charge_e": -0.15, "bader_charges_e": {"Hf1": 0.72, "Br2": -0.25, "N3": -1.35, "H4": 0.34, "H5": 0.34, "H6": 0.05}, "work_function_eV": {"clean": 2.87, "with_it": 2.96}, "d_band_centre_of_the_bonded_atoms_when_clean_eV": 1.44, "moment_of_the_cell_μB": 0.57, "largest_move_of_a_slab_atom_Å": 0.13, "wavenumbers_cm-1": "457i 248i 25 64 67 81 91 124 149 313 447 459 583 593 1447 2011 3277 3361", "structure_Å": "Hf1 0.00 0.00 2.03; Br2 -3.55 4.56 2.80; N3 0.93 1.91 2.28; H4 1.88 1.95 2.68; H5 0.38 2.67 2.71; H6 -4.96 4.45 2.51; Hf(s) 1.01 2.09 -0.02; Hf(s) 2.04 -1.01 -0.04; Hf(s) -2.08 1.06 -0.04; Hf(s) -1.06 -2.04 -0.06; N(s) -0.02 0.02 -0.04; Hf(s) -3.07 4.11 -0.11"}}, "notes": ["HBr* has no energy, as it relaxed to Br* + H*."], "doubts": ["Some of these results are doubtful; see the notes after them."], "notes_on_the_results": {"doubts": ["No minimum was found for HBr on this face, so the barrier leaves out the products. With HBr as a gas they lie 3.93 eV above the reactants in rev-vdW-DF2, and 0.48 eV above this top, so freeing it takes at least that much more."]}, "run_times": ["a search for a fragment's poses with the learned potential PET-MAD (85 atoms): 452 s on 16 vCPUs (AMD EPYC).", "a search for a step's saddles with the learned potential PET-MAD (86 atoms): 3,450 s on 16 vCPUs (AMD EPYC).", "rev-vdW-DF2 search for a saddle and its ends in our DFT code, with the learned potential PET-MAD choosing the steps, 2 runs (86 atoms): 5,006 to 6,767 s each on 16 vCPUs (Intel Xeon).", "rev-vdW-DF2 relaxation of a slab in our DFT code (80 atoms): 41 s on 16 vCPUs (AMD EPYC).", "rev-vdW-DF2 single point on a slab in our DFT code, with a search for lower electronic states, 3 runs (80 to 86 atoms): 50 to 885 s each on 16 vCPUs (AMD EPYC, Intel Xeon).", "r²SCAN+rVV10 single point on a slab in our DFT code, with a search for lower electronic states, 2 runs (80 to 86 atoms): 185 to 949 s each on 16 vCPUs (AMD EPYC).", "optB88-vdW single point on a slab in our DFT code, with a search for lower electronic states, 2 runs (80 to 86 atoms): 68 to 619 s each on 16 vCPUs (AMD EPYC).", "RPBE single point on a slab in our DFT code, with a search for lower electronic states, 2 runs (80 to 86 atoms): 60 to 962 s each on 16 vCPUs (AMD EPYC, Intel Xeon).", "searches for saddles and their ends with a learned potential, and not DFT (86 atoms): 50 s on one shared H100.", "rev-vdW-DF2 force constants of an adsorbate by finite differences in our DFT code (86 atoms): 1,223 s on 16 vCPUs (AMD EPYC)."]}